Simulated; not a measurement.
{"formula": "Mg2IrSi2", "space_group": "C2/m", "property": "plasma frequency and Fermi velocity", "method": {"name": "r²SCAN", "program": "The DFT code and BoltzTraP2 26.3.1", "known_error": "In our tests on 28 metals, its plasma frequencies missed the measured ones by 13% in the median and were mostly too high, most of all in the magnets Fe and FeSn, at 1.7 and 2.6 times the measured."}, "notes": ["BoltzTraP2 interpolated the bands from 913 irreducible k-points. The sums over the Fermi surface are at 300 K, without spin–orbit coupling. The plasma frequency is Drude's, unscreened. All electrons are taken to have one mean free path λ, which isn't calculated. Correlations that make electrons heavier are left out."], "caution": "The crystal's structure or ground state is in some doubt; see the notes after the results.", "structure": {"cell": {"a": 9.833, "b": 4.065, "c": 9.492, "beta": 117.89}, "sites": [["Mg", "4i", 0.006, 0, 0.1813], ["Mg", "4i", 0.1929, 0, 0.6087], ["Ir", "4i", 0.2734, 0, 0.1372], ["Si", "4i", 0.3639, 0, 0.9428], ["Si", "4i", 0.4889, 0, 0.618]], "relaxed_in": "r²SCAN", "starting_structure": "a calculated one from the Open Quantum Materials Database"}, "values": {"plasma_frequency_eV": 4.02, "rms_fermi_velocity_1e5_m_per_s": 6.38, "resistivity_times_mean_free_path_1e-16_ohm_m2": 20.4, "lowest_plasma_frequency_eV": 3.11, "highest_plasma_frequency_eV": 4.99, "resistivity_times_mean_free_path_along_best_axis_1e-16_ohm_m2": 14.1, "resistivity_times_mean_free_path_along_worst_axis_1e-16_ohm_m2": 30.8}, "ground_state": {"method": "r²SCAN", "program": "dft", "energy_above_hull_meV_per_atom": 22, "magnetic_order": "none"}, "notes_on_the_results": {"notes": ["The plasma frequency is 4.99 eV along b, 3.74 at 5° from the normal to the bc plane and 3.11 at 5° from c, with a root mean square of 4.02. On their own k-mesh, these sums have 0.25 states per eV and atom at the Fermi level.", "The resistivity times λ is 14.1 × 10⁻¹⁶ Ω m² along b, 23.1 at 2° from the normal to the bc plane and 30.8 at 2° from c, with a harmonic mean of 20.4.", "The remaining notes are on the crystal's structure and ground state.", "Another structure of this formula, one from OQMD in space group P4/mbm, lies 13 meV per atom below the crystal."]}, "run_times": {"this_property": ["r²SCAN single point with band energies, 5 runs (10 atoms, 288 k-points): from 12 s (bands at 134 k-points) to 21 s (bands at 913 k-points) on 16 vCPUs (Intel Xeon), summing to 76 s.", "BoltzTraP2, band interpolation and Boltzmann transport, 3 runs (10 atoms, 4 bands): from 3 s (134 irreducible k-points) to 5 s (913 irreducible k-points) on 4 vCPUs (AMD EPYC), summing to 12 s.", "Together these used 21 vCPU-minutes."]}}